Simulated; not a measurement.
{"formula": "Nb3Cr3N", "space_group": "Fd-3m", "property": "vacancy", "of": {"defect": "Cr vacancy", "site": ["Cr", "32e", 0.2039, 0.2039, 0.2039], "charge": 0}, "method": {"name": "r²SCAN supercell, relaxed in a fixed cell", "program": "dft", "known_error": "In 25 pure metals the vacancy's energy was 0.3 eV from the measured one on average and up to 1.1 eV off; no alloy or metallic compound was checked, and of magnetic compounds only two oxides, whose O vacancies were 0.3 and 0.9 eV too high."}, "notes": ["It is in a ferrimagnetic supercell of 56 atoms that repeats every 8.1 Å.", "An element's sites are numbered in the order in which the structure lists them.", "The remaining notes are on the crystal's structure and ground state.", "r²SCAN can give a metal moments that are too large, or that the real one lacks, and can choose the wrong order.", "r²SCAN puts the magnetic metals Cr, Fe and Co too low in energy beside many of their compounds, so this crystal's energy above the hull may be too high."], "caution": "Some of these results are doubtful; see the notes after them.", "structure": {"origin_choice": 2, "cell": {"a": 11.461}, "sites": [["Nb", "48f", 0.4326, 0.125, 0.125], ["Cr", "16c", 0, 0, 0], ["Cr", "32e", 0.2039, 0.2039, 0.2039], ["N", "16d", 0.5, 0.5, 0.5]], "relaxed_in": "r²SCAN", "starting_structure": "a calculated one from the Materials Project"}, "values": {"formation_energy_with_its_atom_put_in_its_element_eV": 2.44, "the_same_with_no_atom_moved_eV": 2.61, "element_as": "antiferromagnetic bcc Cr (space group Im-3m)", "change_of_net_moment_muB": -0.3}, "ground_state": {"method": "r²SCAN", "program": "dft", "energy_above_hull_meV_per_atom": 107, "magnetic_order": "ferrimagnetic"}, "notes_on_the_results": {"notes": ["Of the sites that DFT relaxed, the cheapest is Cr2.", "Relaxing moves the nearest atoms: 6 Cr by 0.04 Å inwards on average; 6 Nb by between 0.02 Å inwards and 0.10 Å outwards.", "A learned potential (PET-OMat) gave DFT its first guesses, and found no other low minimum by pushing the atoms around this vacancy. Also relaxed: Cr1, 0.21 eV higher (its largest move is Cr's 0.15 Å). That comparison is only on the relaxation's coarser k-points.", "The crystal lies above a mixture that has elemental Cr, so Cr's chemical potential in it may be above the element's, which would raise the energy by as much."]}, "run_times": {"this_property": ["The learned potential PET-OMat, relaxations of a supercell with a vacancy (55 atoms, 2 defect positions): 54 s on 16 vCPUs (AMD EPYC).", "r²SCAN relaxation in a fixed cell, 3 runs (25 k-points, spin-polarised): from 3.3 min (56 atoms, 4 steps) to 4.2 min (55 atoms, 5 steps) on 16 vCPUs (Intel Xeon), summing to 11 min.", "r²SCAN single point, 4 runs (spin-polarised): from 60 s (55 atoms, 25 k-points) to 11 min (55 atoms, 196 k-points) on 16 vCPUs, summing to 20 min.", "r²SCAN single point (28 atoms, 50 k-points, spin-polarised): 77 s on 4 vCPUs (Intel Xeon Platinum 8124M).", "Together these used 8.6 vCPU-hours.", "Its runs, timed or not, include those on the perfect crystal, but not any shared ones behind its element's energy."]}}